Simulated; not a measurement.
{"formula": "Y3Mg4Ag", "space_group": "P4/mmm", "property": "plasma frequency and Fermi velocity", "method": {"name": "r²SCAN", "program": "The DFT code and BoltzTraP2 26.3.1", "known_error": "In our tests on 28 metals, its plasma frequencies missed the measured ones by 13% in the median and were mostly too high, most of all in the magnets Fe and FeSn, at 1.7 and 2.6 times the measured."}, "notes": ["BoltzTraP2 interpolated the bands from 637 irreducible k-points. The sums over the Fermi surface are at 300 K, without spin–orbit coupling. The plasma frequency is Drude's, unscreened. All electrons are taken to have one mean free path λ, which isn't calculated. Correlations that make electrons heavier are left out.", "These are the figures of the magnetic order that is given, and can change much with that order."], "caution": "The crystal's structure or ground state is in some doubt; see the notes after the results.", "values": {"plasma_frequency_eV": 3.1, "rms_fermi_velocity_1e5_m_per_s": 3.68, "resistivity_times_mean_free_path_1e-16_ohm_m2": 21.4, "lowest_plasma_frequency_eV": 2.87, "highest_plasma_frequency_eV": 3.21, "resistivity_times_mean_free_path_along_best_axis_1e-16_ohm_m2": 21.2, "resistivity_times_mean_free_path_along_worst_axis_1e-16_ohm_m2": 21.4, "spin_polarisation_of_current_percent": -29}, "structure": {"cell": {"a": 3.635, "c": 15.277}, "sites": [["Y", "1a", 0, 0, 0], ["Y", "2g", 0, 0, 0.2629], ["Mg", "2h", 0.5, 0.5, 0.1319], ["Mg", "2h", 0.5, 0.5, 0.4023], ["Ag", "1b", 0, 0, 0.5]], "relaxed_in": "r²SCAN", "starting_structure": "a calculated one from the Alexandria database"}, "ground_state": {"method": "r²SCAN", "program": "dft", "energy_above_hull_meV_per_atom": 73, "magnetic_order": "ferromagnetic", "kind_of_order_is_decided_in_this_method": false}, "notes_on_the_results": {"notes": ["The plasma frequency is 3.21 eV in the ab plane and 2.87 along c, with a root mean square of 3.10.", "The resistivity times λ is 21.4 × 10⁻¹⁶ Ω m² in the ab plane and 21.2 along c, with a harmonic mean of 21.4.", "The mean plasma frequency is 1.84 eV for the majority spin and 2.49 eV for the minority spin, which add in squares. In these sums the two spins have 0.38 and 0.31 states per eV and atom, with root-mean-square velocities of 2.94 and 4.42 × 10⁵ m/s. With one relaxation time, the current's spin polarisation is 29%, in favour of the minority spin.", "The remaining notes are on the crystal's structure and ground state.", "The magnetic order is undecided, since the lowest states are too close to rank with confidence. DFT often gives a metal weak moments that the real one lacks, so this one's may not be real."]}, "run_times": {"this_property": ["r²SCAN single point with band energies, 7 runs (8 atoms, 484 k-points, spin-polarised): from 14 s (bands at 56 k-points) to 26 s (bands at 637 k-points) on 16 vCPUs (AMD EPYC), summing to 2.1 min.", "BoltzTraP2, band interpolation and Boltzmann transport, 4 runs (8 atoms, 13 bands): from 5 s (56 irreducible k-points) to 8 s (637 irreducible k-points) on 4 vCPUs (AMD EPYC), summing to 24 s.", "Together these used 35 vCPU-minutes."]}}